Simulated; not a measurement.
{"formula": "Sr2Ta2O7", "space_group": "Cmcm", "property": "orbital make-up of the electronic states", "method": {"name": "r²SCAN, with Löwdin's projections of the states", "program": "our DFT code", "known_error": "In our tests on 61 crystals, our DFT code and VASP agreed within 0.05 eV on a centre and 1 point on a share nine times in ten, but another choice of orbitals often changes a share by 10 to 60% of itself, and typically moves a centre by 0.1 eV, or by 0.3 for an early metal's d and 0.7 for a metal's p."}, "notes": ["Our DFT code projects the states on free atoms' orbitals, made orthogonal by Löwdin's method, and our own script averages over energy, so counts and shares are approximate.", "A shell's centre is the mean energy of the middle 80% of its filled states, over all its element's atoms, and its marks are the means around their 10% and 90% points. Its count includes its share of the bonds, so a formally empty shell has one too.", "What a shell has below the lowest energy that is counted, as in the 2s bands of N, O and F, is left out, so its count can be short.", "Energies are from the valence-band top, and states are counted down to −12 eV. A shell may have gaps between its marks, so its centre is a mean and needn't be a level. Weight in a distant band can pull a mark far out, and the centre too.", "The shares of the highest filled and the lowest empty state are means over any states that are degenerate with them. Those within 0.3 eV can differ, since a flatter band nearby can outweigh that state.", "The rest of the states lies in shells that aren't named, such as most elements' outer s, or in no orbital, as between the atoms. Most metals' empty p shells aren't projected on, so their neighbours' counts and shares take in part of that weight.", "The empty d shell of Sr is projected on for the shares, and not for the counts.", "The d shell of Sr is wide enough to take in part of the neighbours' states, so its weight in the filled states can be too high.", "These states are calculated without spin–orbit coupling, which would split Ta 5d.", "The remaining notes are on the crystal's structure and ground state.", "In a wide-gap oxide of Ti, V, Nb, Ta, Mo or W, the gap in r²SCAN is typically 0 to 15% below the measured edge of absorption, by our tests."], "values": {"filled_shells": {"Ta 5d": {"electrons_per_atom": 2.4, "centre_eV": -3.59, "lower_mark_eV": -5.0, "upper_mark_eV": -2.0}, "O 2p": {"electrons_per_atom": 5.0, "centre_eV": -2.16, "lower_mark_eV": -4.4, "upper_mark_eV": -0.6}}, "shares_within_0.3_eV_of_the_valence_band_top_percent": {"O 2p": 98, "Sr 4d": 1, "the rest": 1}, "shares_within_0.3_eV_of_the_conduction_band_bottom_percent": {"Ta 5d": 80, "O 2p": 16, "Sr 4d": 2, "the rest": 2}, "shares_of_the_highest_filled_state_percent": {"O 2p": 98, "Sr 4d": 1, "the rest": 1}, "shares_of_the_lowest_empty_state_percent": {"Ta 5d": 83, "O 2p": 13, "Sr 4d": 3, "the rest": 1}}, "structure": {"cell": {"a": 3.958, "b": 27.316, "c": 5.702}, "sites": [["Sr", "4c", 0, 0.2865, 0.25], ["Sr", "4c", 0, 0.5533, 0.25], ["Ta", "4c", 0, 0.1597, 0.25], ["Ta", "4c", 0, 0.945, 0.25], ["O", "4a", 0, 0, 0], ["O", "4c", 0, 0.453, 0.25], ["O", "4c", 0, 0.6493, 0.25], ["O", "8f", 0, 0.0992, 0.008], ["O", "8f", 0, 0.2063, 0.0119]], "relaxed_in": "r²SCAN", "starting_structure": "a calculated one from the Materials Project"}, "ground_state": {"method": "r²SCAN", "program": "our DFT code", "energy_above_hull_meV_per_atom": 0, "magnetic_order": "none"}, "run_times": {"this_property": ["Our DFT code, r²SCAN single point with density of states, 2 runs (22 atoms, 245 k-points, 1,960-point k-mesh for the density of states): 95 s to 1.7 min each on 16 vCPUs.", "Of these, the runs added for the analysis of the shells used 25 vCPU-minutes.", "Of these, the runs added for the analysis of the band edges used 27 vCPU-minutes."]}}